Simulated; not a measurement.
{"formula": "SrMn2(PO4)2", "space_group": "R-3", "property": "electric field gradients and quadrupole couplings", "method": {"name": "r²SCAN+U (U = 1.7 eV on Mn)", "program": "dft", "known_error": "In our tests on 74 crystals, none a known magnet or with a U, 83 quadrupole couplings lay typically 10% from the measured ones, but small ones can be far off, and in four salts with nearly degenerate d orbitals Fe's Mössbauer splittings were mostly 1.6 to 3 times too large."}, "notes": ["The gradients are for atoms at rest. Vzz is the tensor's principal value of largest size. A coupling is the size of eQVzz/h, for the isotope's tabulated quadrupole moment Q (Stone, IAEA, INDC(NDS)-0833, 2021). A site's number counts its element's sites in the structure's order.", "The gradients are those of the magnetic state, whose order, uneven filling of the orbitals or slight distortion can give a site a gradient or an asymmetry that the structure's symmetry forbids. Where it makes a site's atoms differ, the largest is given. An NQR line leaves out the hyperfine field of that order, which would split it.", "The remaining notes are on the crystal's structure and ground state.", "In our tests on oxides of divalent Mn or Ni, the gap in r²SCAN with a U was mostly too narrow, by up to 1.8 eV.", "r²SCAN+U can choose the wrong magnetic order, or give one to a crystal that really has none."], "caution": "The crystal's structure or ground state is in some doubt; see the notes after the results.", "structure": {"cell": {"a": 4.964, "c": 21.474}, "sites": [["Sr", "3a", 0, 0, 0], ["Mn", "6c", 0, 0, 0.1782], ["P", "6c", 0, 0, 0.4164], ["O", "6c", 0, 0, 0.3463], ["O", "18f", 0.0233, 0.3884, 0.2255]], "relaxed_in": "r²SCAN+U (U = 1.7 eV on Mn)", "starting_structure": "a calculated one from the Open Quantum Materials Database"}, "values": {"sites": {"Sr": {"Vzz_1e21_V_per_m2": 0.96, "asymmetry": 0.0, "isotope": "87Sr", "quadrupole_coupling_size_MHz": 7.09, "highest_NQR_line_MHz": 1.18}, "Mn": {"Vzz_1e21_V_per_m2": -0.42, "asymmetry": 0.0, "Vzz_axis": "along c", "isotope": "55Mn", "quadrupole_coupling_size_MHz": 3.36, "highest_NQR_line_MHz": 1.01}, "P": {"Vzz_1e21_V_per_m2": -3.3, "asymmetry": 0.0}, "O1": {"Vzz_1e21_V_per_m2": 7.24, "asymmetry": 0.0, "isotope": "17O", "quadrupole_coupling_size_MHz": 4.48, "highest_NQR_line_MHz": 1.34}, "O2": {"Vzz_1e21_V_per_m2": 9.18, "asymmetry": 0.28, "isotope": "17O", "quadrupole_coupling_size_MHz": 5.68, "highest_NQR_line_MHz": 1.68}}}, "ground_state": {"method": "r²SCAN+U", "program": "dft", "energy_above_hull_meV_per_atom": 36, "magnetic_order": "antiferromagnetic"}, "notes_on_the_results": {"notes": ["By Löwdin's projections, Mn's d orbitals hold 5.23 electrons, and dxy + dx²−y² − (dxz + dyz)/2 − dz² is 0.00, with z along the axis of Vzz. These counts move charge from anions to cations, so they compare only between sites with like neighbours, and to about 0.03 electron. A positive imbalance makes Vzz more positive, but uneven p orbitals, which aren't counted, often outweigh it.", "The remaining notes are on the crystal's structure and ground state.", "The crystal lies 36 meV per atom above another structure of this formula, one from the Materials Project in space group P-1."]}, "run_times": {"this_property": ["r²SCAN+U single point with electric field gradients (13 atoms, 256 k-points, spin-polarised): 15 s on 16 vCPUs (AMD EPYC).", "r²SCAN+U single point (13 atoms, 256 k-points, spin-polarised): 19 s on 16 vCPUs (AMD EPYC).", "Together these used 9.1 vCPU-minutes."]}}